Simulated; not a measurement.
{"formula": "TlReF6", "space_group": "R-3m", "property": "band gap", "method": {"name": "HSE06, without phonons or spin–orbit coupling", "program": "dft", "known_error": "In our one test on a magnet of a 4d or 5d metal HSE06's gap was about 2 eV wider than the measured one, and in 44 magnetic insulators of 3d metals it missed by 0.7 eV on average."}, "notes": ["The least direct gap is taken within one spin.", "Spin–orbit coupling, which is left out, may narrow this gap.", "In our tests on 202 insulators with thallium, it took 0.15 eV off the gap in the median, and up to 1.0.", "HSE06's band edges were sought on its k-mesh, at points where the ground state's bands lie at or near their edges, and where its own levels pointed to a narrower gap. So a place that symmetry doesn't fix is usually taken from those bands, and is only rough.", "HSE06 with spin–orbit coupling isn't set up here for magnets.", "Coordinates of k are in the reciprocal axes of the conventional cell.", "The remaining notes are on the crystal's structure and ground state.", "The magnetic orders were compared without spin–orbit coupling, which is strong on Re, and can change which is lowest.", "r²SCAN can choose the wrong magnetic order, or give one to a crystal that really has none."], "caution": "The crystal's structure or ground state is in some doubt; see the notes after the results.", "structure": {"cell": {"a": 5.504, "c": 15.548}, "sites": [["Tl", "3a", 0, 0, 0], ["Re", "3b", 0, 0, 0.5], ["F", "18h", 0.1588, 0.8412, 0.427]], "relaxed_in": "r²SCAN", "starting_structure": "a calculated one from the Alexandria database"}, "values": {"band_gap_eV": 1.81, "gap_type": "indirect", "valence_top_at": "near k = (0.3, 0.39, 0.5)", "conduction_bottom_at": "Γ", "least_direct_gap_eV": 1.97, "least_direct_gap_at": "near k = (0.3, 0.39, 0.5)", "band_gap_with_spin_orbit_eV": null}, "ground_state": {"method": "r²SCAN", "program": "dft", "energy_above_hull_meV_per_atom": 23, "band_gap_eV": 0.36, "band_gap_with_spin_orbit_eV": 0.0, "magnetic_order": "ferromagnetic", "kind_of_order_is_decided_in_this_method": false}, "notes_on_the_results": {"notes": ["Both edges belong to the majority spin.", "The remaining notes are on the crystal's structure and ground state.", "The crystal lies 23 meV per atom above another structure of this formula, one from Alexandria in space group R-3m too but with its atoms arranged differently.", "The magnetic order is undecided, since the lowest states are too close to rank with confidence.", "The gap depends on the order: in r²SCAN and on the same k-points, another state, with opposed spins and no net moment, has a gap that is 0.09 eV wider."]}, "run_times": {"this_property": ["HSE06 single point with band energies (8 atoms, 4×4×4 k-mesh, bands at 3 k-points, spin-polarised): 13 s on 16 vCPUs (AMD EPYC)."]}}